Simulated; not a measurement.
{"formula": "CuNiRhF6", "space_group": "P4_2nm", "property": "orbital make-up of the electronic states", "method": {"name": "r²SCAN+U (U = 2.4 eV on Ni), with Löwdin's projections of the states", "program": "our DFT code", "known_error": "In our tests on eleven compounds of Cr to Ni, VASP's U, which acts on other orbitals than our DFT code's, gave the d states 1 to 9 points more of the valence edge, in one made the lowest empty state another band's, and moved the d states' centre up by up to 0.4 eV and the anion's p down by up to 0.6 in the five where those were compared, while another choice of orbitals often changes a share by 10 to 60% of itself."}, "notes": ["Our DFT code projects the states on free atoms' orbitals, made orthogonal by Löwdin's method, and our own script averages over energy, so counts and shares are approximate.", "A shell's centre is the mean energy of the middle 80% of its filled states, over all its element's atoms, and its marks are the means around their 10% and 90% points. Its count includes its share of the bonds, so a formally empty shell has one too.", "What a shell has below the lowest energy that is counted, as in the 2s bands of N, O and F, is left out, so its count can be short.", "Energies are from the valence-band top, and states are counted down to −12 eV. A shell may have gaps between its marks, so its centre is a mean and needn't be a level. Weight in a distant band can pull a mark far out, and the centre too.", "The U lowers the filled states of the shell that it acts on and raises the empty ones, so these figures depend on its size.", "The shares of the highest filled and the lowest empty state are means over any states that are degenerate with them. Those within 0.3 eV can differ, since a flatter band nearby can outweigh that state.", "The rest of the states lies in shells that aren't named, such as most elements' outer s, or in no orbital, as between the atoms. Most metals' empty p shells aren't projected on, so their neighbours' counts and shares take in part of that weight.", "The remaining notes are on the crystal's structure and ground state.", "r²SCAN+U can choose the wrong magnetic order, or give one to a crystal that really has none."], "caution": "The crystal's structure or ground state is in some doubt; see the notes after the results.", "values": {"filled_shells": {"Cu 3d": {"electrons_per_atom": 9.5, "centre_eV": -1.19, "lower_mark_eV": -3.0, "upper_mark_eV": -0.4}, "Ni 3d": {"electrons_per_atom": 8.2, "centre_eV": -4.83, "lower_mark_eV": -7.9, "upper_mark_eV": -3.7}, "Rh 4d": {"electrons_per_atom": 7.3, "centre_eV": -2.87, "lower_mark_eV": -7.8, "upper_mark_eV": -1.3}, "F 2p": {"electrons_per_atom": 5.7, "centre_eV": -6.54, "lower_mark_eV": -8.2, "upper_mark_eV": -4.4}}, "shares_within_0.3_eV_of_the_valence_band_top_percent": {"Cu 3d": 69, "Rh 4d": 16, "F 2p": 11, "Ni 3d": 2, "the rest": 3}, "shares_within_0.3_eV_of_the_conduction_band_bottom_percent": {"Rh 4d": 51, "F 2p": 21, "Cu 3d": 20, "Ni 3d": 4, "the rest": 4}, "shares_of_the_highest_filled_state_percent": {"Cu 3d": 77, "F 2p": 9, "Rh 4d": 8, "the rest": 5}, "shares_of_the_lowest_empty_state_percent": {"Rh 4d": 62, "F 2p": 19, "Ni 3d": 10, "Cu 3d": 4, "the rest": 5}, "other_spins_edge_below_the_valence_band_top_eV": 0.66, "other_spins_edge_above_the_conduction_band_bottom_eV": 0.57, "top_and_bottom_have_opposite_spins": false}, "structure": {"cell": {"a": 4.704, "c": 9.607}, "sites": [["Cu", "2a", 0, 0, 0], ["Ni", "2a", 0, 0, 0.3334], ["Rh", "2a", 0, 0, 0.667], ["F", "4c", 0.1939, 0.1939, 0.5005], ["F", "4c", 0.197, 0.197, 0.1717], ["F", "4c", 0.2007, 0.2007, 0.8299]], "relaxed_in": "r²SCAN+U (U = 2.4 eV on Ni)", "starting_structure": "a calculated one from the Alexandria database"}, "ground_state": {"method": "r²SCAN+U", "program": "our DFT code", "energy_above_hull_meV_per_atom": 100, "magnetic_order": "ferrimagnetic"}, "notes_on_the_results": {"notes": ["The remaining notes are on the crystal's structure and ground state.", "The electrons with a U may settle in several states, and this is the lowest that a search found in this cell.", "The crystal has moments on Cu, which has no U, and in our tests on such compounds so narrow a gap in r²SCAN+U was typically a seventh of HSE06's."]}, "run_times": {"this_property": ["Our DFT code, r²SCAN+U single point with density of states (18 atoms, 108 k-points, 864-point k-mesh for the density of states, spin-polarised): 67 s on 16 vCPUs (AMD EPYC)."]}}